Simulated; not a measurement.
{"formula": "La7Bi", "space_group": "Fm-3m", "property": "relaxed structure and formation energy", "method": {"name": "r²SCAN", "program": "our DFT code", "known_error": "On alloys and other crystals with few anions or none in our tests, it missed measured formation enthalpies by 0.05 eV per atom and volumes by 1.5% on average. Its competing phases and elements may have used any of our builds. Put on one zero, their energies agreed within 0.13 meV per atom in nine of ten, but about one magnetic run in fifty ended in another state."}, "notes": ["A learned potential took the relaxation's first steps, and DFT finished it. No distortion of lower symmetry was looked for, except any that an order of spins or orbitals brings, so the crystal may be unstable against one.", "The values with spin–orbit coupling rest on a further run, with no atom moved. All the others leave it out. In our tests on six compounds, our DFT code and VASP differed by 0.01 eV per atom on average in the coupling's effect on the formation energy.", "The hull is built from a list of measured and predicted phases of these elements, in the same method. Most of those were relaxed by a learned potential and then loosely by DFT, which in a few left the potential's cell as it was.", "Without spin–orbit coupling, which lowers free atoms of Tl, Pb, Bi and Po, the cohesive energy is too high.", "The states at the Fermi level are averaged over about 0.1 eV.", "A label such as La1 counts that element's sites, in the structure's order.", "The formation energy is relative to double hcp La and rhombohedral Bi.", "Our list of phases has no other structure of this formula, so none was compared."], "values": {"formation_energy_eV_per_atom": -0.278, "energy_above_hull_meV_per_atom": 66, "cohesive_energy_eV_per_atom": 4.0, "band_gap_eV": 0.0, "states_at_fermi_level_per_eV_per_atom": 0.98, "unenhanced_sommerfeld_coefficient_mJ_per_K2_per_mol_of_atoms": 2.32, "density_g_per_cm3": 7.18, "volume_Å3_per_atom": 34.15, "magnetic_order": "none", "formation_energy_with_spin_orbit_eV_per_atom": -0.265, "band_gap_with_spin_orbit_eV": 0.0, "states_at_fermi_level_with_spin_orbit_per_eV_per_atom": 1.0, "dimensions_of_bonding": 3, "is_polar": false, "nearest_neighbours_Å": {"La–Bi": 3.64, "La–La": 3.64}, "neighbours": {"La1": "12 La at 3.64 Å [cuboctahedron]", "La2": "10 La at 3.64 Å and 2 Bi at 3.64 Å [cuboctahedron]", "Bi": "12 La at 3.64 Å [cuboctahedron]"}, "lowest_mixture_of_other_formulas": [{"formula": "La", "share_of_atoms": 0.625}, {"formula": "La2Bi", "space_group": "I4/mmm", "share_of_atoms": 0.375, "formation_energy_eV_per_atom": -0.917, "structure_is_from": "the Materials Project"}], "energy_above_that_mixture_meV_per_atom": 66}, "structure": {"cell": {"a": 10.3}, "sites": [["La", "4a", 0, 0, 0], ["La", "24d", 0, 0.25, 0.25], ["Bi", "4b", 0.5, 0.5, 0.5]], "relaxed_in": "r²SCAN", "before_relaxation": {"source": "a calculated one from the Alexandria database", "space_group": "Fm-3m", "cell": {"a": 10.294}, "sites": [["La", "4a", 0, 0, 0], ["La", "24d", 0, 0.25, 0.25], ["Bi", "4b", 0.5, 0.5, 0.5]]}}, "notes_on_the_results": {"notes": ["No lower state came from starting with parallel or opposed spins."]}, "run_times": {"relaxation_and_ground_state": ["The learned potential PET-MAD, first guess at the structure, which DFT may not use (8 atoms): 16 s on 4 vCPUs (Intel Xeon).", "Our DFT code, r²SCAN single point, 15 runs: from 6 s (8 atoms, 5×5×5 k-mesh, light settings) to 74 s (16 atoms, 64 k-points, spin-polarised, light settings) on 4 vCPUs (AMD EPYC), summing to 5.4 min.", "Our DFT code, r²SCAN single point, 2 runs (16 atoms, 64 k-points, spin-polarised, light settings): 22 to 34 s each on 16 vCPUs (AMD EPYC).", "Our DFT code, r²SCAN relaxation (8 atoms, 5×5×5 k-mesh, 3 steps): 9 s on 4 vCPUs (AMD EPYC).", "Our DFT code, r²SCAN single point with band energies (8 atoms, 6×6×6 k-mesh, bands at 47 k-points): 22 s on 4 vCPUs (AMD EPYC).", "Our DFT code, r²SCAN single point with density of states (8 atoms, 4×4×4 k-mesh, 8×8×8 k-mesh for the density of states): 13 s on 4 vCPUs (AMD EPYC).", "Our DFT code, r²SCAN+SOC single point with density of states (8 atoms, 4×4×4 k-mesh, 8×8×8 k-mesh for the density of states): 13 s on 16 vCPUs (AMD EPYC).", "Together these used 44 vCPU-minutes."]}}